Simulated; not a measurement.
{"material": "amorphous Hf₀.₅Mg₀.₅O₀.₉₁N₀.₃₉ on InGaAs₂", "family": "amorphous insulators on silicon, germanium and other cubic channels", "design": {"channel": "InGaAs2", "host": "Hf", "guest": "Mg", "share": 0.5, "nitrogen": 0.3}, "what": "one periodic stack of amorphous Hf₀.₅Mg₀.₅O₀.₉₁N₀.₃₉ and InGaAs₂(001), with two interfaces", "formula": "Ga24Hf34In24Mg34As40N30O69", "method": "A stack is periodic, with two abrupt interfaces on InGaAs₂(001), and has no native oxide, interlayer, hydrogen or fixed charge. Both of the channel's faces end in Ga and In. The insulator has just enough extra anions to take the electrons of the faces' cut bonds. The channel is an unstrained, ordered cell of eight atoms, and not a random alloy. The insulator was melted and quenched between the faces by the learned potential PET-MAD, with every mass set to 25 u, under restraints that keep the channel whole, its back bonds free of anions, the anions apart and the film unpolarised. Then r²SCAN relaxed it for up to about eight steps at one k-point, with the channel's inner planes held, and lined up the two sides by the potentials at their atoms. The insulator's edges are medians over 6 cells of the glass alone, which PET-MAD quenched and r²SCAN relaxed. They are from PBE0 with 1/ε∞ of exact exchange, in one snapshot of PET-MAD's zero-point and 300 K vibrations. The channel's edges are HSE06's at r²SCAN's lattice, with the valence edge raised as spin–orbit coupling raises r²SCAN's. The code is our DFT code, but for the channel's lattice and spin–orbit shift and the glass's ε∞, which are VASP's.", "check_against_measurements": {"summary": "This method failed its check, against internal photoemission from one group on 12 channels and photoemission from seven groups on silicon. Between channels, a change in the insulator's conduction edge over the channel's valence edge was 0.68 eV off (root mean square), where 0.5 was allowed and predicting no change gives 0.70. A change of insulator was 0.69 eV off for electrons, against 0.64, and 0.87 for holes, against 0.92. Without silica, both were about twice as far off as predicting no change. Against internal photoemission, the conduction edges of insulators other than silica lay 0.5 eV too low on silicon, on average, and 0.5 eV too high on germanium. Barriers for holes were 0.7 eV too high on average, and Al₂O₃'s and HfO₂'s on silicon 0.9 to 2.3 eV too high. Nine of the alloy channels weren't compared, SiGe among them. The channel's gap, which the barrier for electrons subtracts, is unchecked, as are the density, the permittivity and the bonds.", "properties": {}}, "caveats": ["The potential feels no long-range field, and it sets where the ions near the interface end up, and so the interface's dipole. Melting eight pairs again in r²SCAN moved their mean barriers by up to 0.7 eV, and the standard errors leave that out.", "A stack has a gap if r²SCAN gives it over 0.3 eV at its one k-point. The others are averaged in, and the mean is unsound if they are the majority.", "By our own rule, a cell is partly crystallised if its cations' strongest Bragg peak is over half a perfect crystal's. Glassy ones have 0.15 to 0.4 of it, and some lie between.", "The hybrid's gaps of these glasses can miss those of real films by about 2 eV either way. Silica's is 9.9 eV against a measured 8.9 (Afanas'ev and Stesmans, 2000)."], "against_photoemission": "This very pair wasn't compared. In the check's HfO₂ on InGaAs₂, the insulator's conduction edge over the channel's valence edge is within 0.1 eV of one group's measured value, and the barrier for holes is 0.55 eV above what follows from that group's gap of the insulator. Nitrogen moves the valence edge, and this design may miss by another amount.", "this_stack": {"electron_barrier_ev": 2.57, "hole_barrier_ev": 1.269, "r2scan_gap_at_one_k_point_ev": 1.345}, "mean_of_all_stacks": {"electron_barrier_ev": 2.397, "hole_barrier_ev": 1.441, "percent_with_a_gap": 100.0}, "partly_crystallised": false, "strongest_bragg_peak_of_the_cations": 0.19, "mean_atom_of_the_channel_faces": {"bonds_to_insulator_anions": 1.938, "bonds_to_insulator_cations": 0.5, "bonds_along_the_face": 0.0, "share_with_under_four_bonds": 0.375}, "largest_force_left_ev_angstrom": 0.107, "quench_ps": 14.1, "structure_from_learned_potential": {"lattice_angstrom": [[11.782, 0.0, 0.0], [0.0, 11.782, 0.0], [0.0, 0.0, 32.428]], "sites_fractional": [["Ga", 0.0002, 0.0308, 0.4796], ["In", 0.3015, 0.3029, 0.4488], ["Ga", 0.9993, 0.5609, 0.4621], ["In", 0.2333, 0.7382, 0.4491], ["Ga", 0.5174, 0.991, 0.4573], ["In", 0.7114, 0.2405, 0.4532], ["Ga", 0.4844, 0.5004, 0.4421], ["In", 0.7171, 0.7247, 0.4415], ["As", 0.1071, 0.3822, 0.4184], ["As", 0.3848, 0.1194, 0.414], ["As", 0.1072, 0.8943, 0.4156], ["As", 0.3792, 0.6374, 0.4027], ["As", 0.6002, 0.3651, 0.402], ["As", 0.8856, 0.1293, 0.4195], ["As", 0.6098, 0.8788, 0.4036], ["As", 0.8877, 0.6306, 0.4049], ["Ga", 0.0021, 0.251, 0.368], ["In", 0.2458, 0.9988, 0.3656], ["Ga", 0.0075, 0.7633, 0.3644], ["In", 0.2412, 0.4954, 0.364], ["Ga", 0.4916, 0.2369, 0.361], ["In", 0.761, 0.0085, 0.3653], ["Ga", 0.4987, 0.7522, 0.3592], ["In", 0.747, 0.4937, 0.3627], ["As", 0.1151, 0.125, 0.3179], ["As", 0.385, 0.375, 0.3179], ["As", 0.1151, 0.625, 0.3179], ["As", 0.385, 0.875, 0.3179], ["As", 0.6151, 0.125, 0.3179], ["As", 0.885, 0.375, 0.3179], ["As", 0.6151, 0.625, 0.3179], ["As", 0.885, 0.875, 0.3179], ["Ga", 0.0, 0.0, 0.2725], ["In", 0.25, 0.25, 0.2725], ["Ga", 0.0, 0.5, 0.2725], ["In", 0.25, 0.75, 0.2725], ["Ga", 0.5, 0.0, 0.2725], ["In", 0.75, 0.25, 0.2725], ["Ga", 0.5, 0.5, 0.2725], ["In", 0.75, 0.75, 0.2725], ["As", 0.1151, 0.375, 0.2271], ["As", 0.385, 0.125, 0.2271], ["As", 0.1151, 0.875, 0.2271], ["As", 0.385, 0.625, 0.2271], ["As", 0.6151, 0.375, 0.2271], ["As", 0.885, 0.125, 0.2271], ["As", 0.6151, 0.875, 0.2271], ["As", 0.885, 0.625, 0.2271], ["Ga", 0.0, 0.25, 0.1817], ["In", 0.25, 0.0, 0.1817], ["Ga", 0.0, 0.75, 0.1817], ["In", 0.25, 0.5, 0.1817], ["Ga", 0.5, 0.25, 0.1817], ["In", 0.75, 0.0, 0.1817], ["Ga", 0.5, 0.75, 0.1817], ["In", 0.75, 0.5, 0.1817], ["As", 0.1151, 0.125, 0.1362], ["As", 0.385, 0.375, 0.1362], ["As", 0.1151, 0.625, 0.1362], ["As", 0.385, 0.875, 0.1362], ["As", 0.6151, 0.125, 0.1362], ["As", 0.885, 0.375, 0.1362], ["As", 0.6151, 0.625, 0.1362], ["As", 0.885, 0.875, 0.1362], ["Ga", 0.0059, 0.0007, 0.0914], ["In", 0.2525, 0.2531, 0.0879], ["Ga", 0.0047, 0.4942, 0.0912], ["In", 0.2512, 0.7516, 0.0899], ["Ga", 0.4995, 0.002, 0.092], ["In", 0.752, 0.2507, 0.0901], ["Ga", 0.4976, 0.497, 0.0905], ["In", 0.7498, 0.7513, 0.0934], ["As", 0.1225, 0.3828, 0.039], ["As", 0.3926, 0.1229, 0.0398], ["As", 0.1134, 0.8737, 0.0459], ["As", 0.3783, 0.6175, 0.0427], ["As", 0.6277, 0.3904, 0.0437], ["As", 0.8974, 0.1333, 0.0445], ["As", 0.6191, 0.8845, 0.0461], ["As", 0.8902, 0.6259, 0.0511], ["Ga", 0.0253, 0.2438, 0.9933], ["In", 0.2322, 0.0081, 0.9997], ["Ga", 0.9909, 0.7324, 0.9963], ["In", 0.2206, 0.5342, 0.9876], ["Ga", 0.5436, 0.2361, 0.0063], ["In", 0.8108, 0.9524, 0.013], ["Ga", 0.5376, 0.7176, 0.0133], ["In", 0.7507, 0.5485, 0.9971], ["Mg", 0.3006, 0.6675, 0.5922], ["O", 0.8287, 0.8937, 0.7264], ["Hf", 0.206, 0.5477, 0.6933], ["O", 0.77, 0.9593, 0.6526], ["Mg", 0.4506, 0.466, 0.5374], ["O", 0.2571, 0.2557, 0.5593], ["O", 0.2042, 0.968, 0.5372], ["Mg", 0.3428, 0.5927, 0.7923], ["Mg", 0.7548, 0.2803, 0.9393], ["N", 0.0258, 0.1512, 0.5171], ["N", 0.1161, 0.643, 0.4867], ["N", 0.7419, 0.4507, 0.9394], ["Hf", 0.8168, 0.2519, 0.7463], ["Hf", 0.3482, 0.9037, 0.8914], ["O", 0.8005, 0.0122, 0.8315], ["O", 0.1913, 0.5553, 0.6287], ["O", 0.901, 0.4855, 0.5004], ["Hf", 0.3718, 0.8995, 0.5448], ["Hf", 0.5276, 0.7518, 0.6391], ["Mg", 0.6524, 0.0281, 0.5255], ["Hf", 0.5614, 0.1616, 0.7532], ["O", 0.2112, 0.9442, 0.9354], ["O", 0.8936, 0.3133, 0.5721], ["Mg", 0.9012, 0.1322, 0.5666], ["Hf", 0.7288, 0.7332, 0.7382], ["Hf", 0.8832, 0.0495, 0.692], ["N", 0.9743, 0.6832, 0.5626], ["O", 0.3406, 0.6586, 0.6894], ["Hf", 0.3791, 0.5772, 0.899], ["O", 0.5295, 0.3211, 0.5561], ["N", 0.988, 0.8559, 0.8155], ["Hf", 0.9315, 0.516, 0.5677], ["Hf", 0.6256, 0.9694, 0.694], ["O", 0.717, 0.504, 0.8134], ["Hf", 0.9761, 0.2398, 0.8951], ["O", 0.1577, 0.2648, 0.8827], ["Mg", 0.945, 0.3354, 0.6314], ["O", 0.4473, 0.4855, 0.9406], ["Hf", 0.1501, 0.9314, 0.6366], ["Mg", 0.9916, 0.8241, 0.7054], ["N", 0.4403, 0.7753, 0.5825], ["Hf", 0.8933, 0.4978, 0.9187], ["O", 0.2202, 0.8448, 0.8524], ["N", 0.7114, 0.1342, 0.71], ["O", 0.7467, 0.7044, 0.5067], ["O", 0.3266, 0.0778, 0.8744], ["O", 0.0085, 0.5708, 0.804], ["N", 0.5217, 0.3205, 0.7207], ["Mg", 0.8754, 0.955, 0.781], ["O", 0.304, 0.5237, 0.8465], ["Mg", 0.6906, 0.9922, 0.6027], ["N", 0.9437, 0.3103, 0.9495], ["Mg", 0.0917, 0.4481, 0.7724], ["Hf", 0.0493, 0.6806, 0.6235], ["Mg", 0.1877, 0.1101, 0.9115], ["O", 0.6004, 0.0818, 0.8675], ["Hf", 0.1085, 0.7875, 0.5332], ["Mg", 0.6819, 0.546, 0.6274], ["O", 0.4837, 0.9225, 0.9303], ["O", 0.3101, 0.4174, 0.7012], ["Hf", 0.5992, 0.7564, 0.5477], ["O", 0.399, 0.7284, 0.7624], ["Mg", 0.3183, 0.0812, 0.7417], ["O", 0.0895, 0.4349, 0.5474], ["Mg", 0.8429, 0.7638, 0.9252], ["N", 0.3739, 0.4407, 0.4797], ["O", 0.9975, 0.816, 0.8994], ["Hf", 0.0701, 0.1946, 0.7708], ["O", 0.9798, 0.8923, 0.5106], ["O", 0.5679, 0.5853, 0.5343], ["Mg", 0.0555, 0.6599, 0.7556], ["Hf", 0.419, 0.2268, 0.5861], ["O", 0.3655, 0.3668, 0.6181], ["O", 0.0138, 0.0681, 0.8974], ["O", 0.0282, 0.056, 0.597], ["Hf", 0.4008, 0.0297, 0.6492], ["N", 0.4015, 0.19, 0.7874], ["N", 0.6876, 0.7783, 0.7995], ["O", 0.1214, 0.7087, 0.6868], ["O", 0.5518, 0.943, 0.6367], ["O", 0.1251, 0.1328, 0.9707], ["O", 0.1024, 0.6119, 0.8801], ["O", 0.9366, 0.2058, 0.67], ["O", 0.6297, 0.5938, 0.7426], ["Mg", 0.8547, 0.8028, 0.5375], ["Hf", 0.1156, 0.1672, 0.6688], ["N", 0.7094, 0.8151, 0.8863], ["Mg", 0.5777, 0.7823, 0.9242], ["Mg", 0.9314, 0.9507, 0.8643], ["Mg", 0.4613, 0.0751, 0.8334], ["O", 0.9075, 0.6266, 0.9567], ["Hf", 0.3692, 0.341, 0.7539], ["O", 0.6307, 0.5653, 0.4541], ["Hf", 0.7055, 0.3047, 0.5703], ["Mg", 0.7242, 0.1661, 0.8399], ["N", 0.4728, 0.0538, 0.7076], ["N", 0.9308, 0.1072, 0.7523], ["N", 0.0483, 0.9945, 0.6819], ["Hf", 0.2117, 0.4054, 0.5943], ["Mg", 0.7892, 0.7844, 0.6441], ["O", 0.143, 0.0878, 0.8109], ["Mg", 0.4909, 0.6496, 0.7185], ["O", 0.6256, 0.0986, 0.4738], ["N", 0.2987, 0.8962, 0.6703], ["Mg", 0.2586, 0.203, 0.8335], ["O", 0.5479, 0.6256, 0.8822], ["N", 0.7254, 0.1344, 0.5697], ["O", 0.2077, 0.5799, 0.7573], ["O", 0.9018, 0.6758, 0.7328], ["N", 0.188, 0.1974, 0.725], ["Hf", 0.2708, 0.7951, 0.7202], ["N", 0.8493, 0.6154, 0.8713], ["O", 0.4671, 0.8966, 0.8439], ["N", 0.5953, 0.8003, 0.7027], ["N", 0.91, 0.8629, 0.9736], ["O", 0.9517, 0.7987, 0.6461], ["Hf", 0.8827, 0.5312, 0.6953], ["N", 0.9427, 0.5157, 0.6316], ["O", 0.9602, 0.3307, 0.7807], ["O", 0.7203, 0.8944, 0.5526], ["O", 0.7118, 0.3509, 0.506], ["O", 0.3316, 0.7341, 0.914], ["O", 0.5745, 0.0075, 0.7859], ["Mg", 0.4491, 0.427, 0.6659], ["Hf", 0.6927, 0.6564, 0.8462], ["Mg", 0.5976, 0.5324, 0.9326], ["O", 0.1186, 0.8163, 0.7514], ["O", 0.9816, 0.4069, 0.8695], ["N", 0.2336, 0.0885, 0.6289], ["O", 0.4529, 0.4701, 0.7788], ["Hf", 0.1606, 0.4454, 0.869], ["Hf", 0.7142, 0.5246, 0.5075], ["Mg", 0.156, 0.7399, 0.9166], ["Mg", 0.9884, 0.3221, 0.5173], ["N", 0.6637, 0.7285, 0.6052], ["N", 0.688, 0.2595, 0.7869], ["Mg", 0.6274, 0.2551, 0.6705], ["O", 0.2772, 0.7782, 0.5122], ["N", 0.5107, 0.9065, 0.5081], ["O", 0.4986, 0.1833, 0.637], ["O", 0.3014, 0.93, 0.7657], ["Mg", 0.4616, 0.8717, 0.7817], ["O", 0.1307, 0.6845, 0.9738], ["Hf", 0.9875, 0.6994, 0.8481], ["O", 0.8111, 0.2332, 0.8834], ["N", 0.6281, 0.6712, 0.9711], ["Mg", 0.565, 0.0644, 0.9248], ["O", 0.4077, 0.0513, 0.5762], ["Mg", 0.8821, 0.4621, 0.8198], ["Mg", 0.2218, 0.5181, 0.5083], ["O", 0.6787, 0.3642, 0.6282], ["O", 0.2311, 0.4832, 0.9234], ["O", 0.3069, 0.5269, 0.5593], ["O", 0.62, 0.1866, 0.9605], ["Mg", 0.0332, 0.9486, 0.9407], ["Hf", 0.6339, 0.4338, 0.7622], ["Hf", 0.1507, 0.9136, 0.8038], ["N", 0.1664, 0.7867, 0.5944], ["N", 0.78, 0.4086, 0.7215], ["Hf", 0.6566, 0.918, 0.8402], ["O", 0.7644, 0.6386, 0.6742], ["O", 0.5245, 0.579, 0.6546], ["O", 0.1915, 0.3441, 0.8039], ["Hf", 0.1554, 0.1103, 0.5619], ["O", 0.0471, 0.4929, 0.715], ["O", 0.1115, 0.3107, 0.6315], ["O", 0.7585, 0.505, 0.5684]]}, "structure_after_r2scan": {"lattice_angstrom": [[11.782, 0.0, 0.0], [0.0, 11.782, 0.0], [0.0, 0.0, 32.428]], "sites_fractional": [["Ga", 0.9936, 0.0181, 0.4798], ["In", 0.2945, 0.2947, 0.4483], ["Ga", 0.9881, 0.5556, 0.4623], ["In", 0.2252, 0.7317, 0.4501], ["Ga", 0.5101, 0.9827, 0.457], ["In", 0.7019, 0.2313, 0.4537], ["Ga", 0.4778, 0.494, 0.4417], ["In", 0.7077, 0.7201, 0.4428], ["As", 0.1025, 0.3773, 0.4169], ["As", 0.3828, 0.116, 0.413], ["As", 0.1018, 0.8894, 0.4154], ["As", 0.3749, 0.6359, 0.4033], ["As", 0.5975, 0.3606, 0.4018], ["As", 0.8808, 0.1264, 0.4192], ["As", 0.6061, 0.8749, 0.4031], ["As", 0.8805, 0.6318, 0.4051], ["Ga", 0.9976, 0.2472, 0.3679], ["In", 0.2425, 0.9958, 0.366], ["Ga", 0.004, 0.76, 0.3647], ["In", 0.2392, 0.4932, 0.3645], ["Ga", 0.4888, 0.2346, 0.3607], ["In", 0.7579, 0.0063, 0.3658], ["Ga", 0.4955, 0.7487, 0.3593], ["In", 0.745, 0.4917, 0.3637], ["As", 0.1151, 0.125, 0.3179], ["As", 0.385, 0.375, 0.3179], ["As", 0.1151, 0.625, 0.3179], ["As", 0.385, 0.875, 0.3179], ["As", 0.6151, 0.125, 0.3179], ["As", 0.885, 0.375, 0.3179], ["As", 0.6151, 0.625, 0.3179], ["As", 0.885, 0.875, 0.3179], ["Ga", 0.0, 0.0, 0.2725], ["In", 0.25, 0.25, 0.2725], ["Ga", 0.0, 0.5, 0.2725], ["In", 0.25, 0.75, 0.2725], ["Ga", 0.5, 0.0, 0.2725], ["In", 0.75, 0.25, 0.2725], ["Ga", 0.5, 0.5, 0.2725], ["In", 0.75, 0.75, 0.2725], ["As", 0.1151, 0.375, 0.2271], ["As", 0.385, 0.125, 0.2271], ["As", 0.1151, 0.875, 0.2271], ["As", 0.385, 0.625, 0.2271], ["As", 0.6151, 0.375, 0.2271], ["As", 0.885, 0.125, 0.2271], ["As", 0.6151, 0.875, 0.2271], ["As", 0.885, 0.625, 0.2271], ["Ga", 0.0, 0.25, 0.1817], ["In", 0.25, 0.0, 0.1817], ["Ga", 0.0, 0.75, 0.1817], ["In", 0.25, 0.5, 0.1817], ["Ga", 0.5, 0.25, 0.1817], ["In", 0.75, 0.0, 0.1817], ["Ga", 0.5, 0.75, 0.1817], ["In", 0.75, 0.5, 0.1817], ["As", 0.1151, 0.125, 0.1362], ["As", 0.385, 0.375, 0.1362], ["As", 0.1151, 0.625, 0.1362], ["As", 0.385, 0.875, 0.1362], ["As", 0.6151, 0.125, 0.1362], ["As", 0.885, 0.375, 0.1362], ["As", 0.6151, 0.625, 0.1362], ["As", 0.885, 0.875, 0.1362], ["Ga", 0.0064, 0.9994, 0.0906], ["In", 0.2524, 0.2524, 0.087], ["Ga", 0.0085, 0.4911, 0.0904], ["In", 0.2507, 0.7517, 0.0904], ["Ga", 0.5009, 0.0003, 0.0918], ["In", 0.7544, 0.2477, 0.0894], ["Ga", 0.4984, 0.4957, 0.0908], ["In", 0.7519, 0.749, 0.093], ["As", 0.1279, 0.3841, 0.0375], ["As", 0.3908, 0.1175, 0.0401], ["As", 0.1114, 0.8696, 0.0453], ["As", 0.3757, 0.6144, 0.0453], ["As", 0.6277, 0.3878, 0.0437], ["As", 0.8988, 0.13, 0.0429], ["As", 0.6206, 0.8827, 0.046], ["As", 0.8927, 0.6224, 0.051], ["Ga", 0.0276, 0.245, 0.9921], ["In", 0.2276, 0.0071, 0.9989], ["Ga", 0.9945, 0.7173, 0.9938], ["In", 0.244, 0.5242, 0.9828], ["Ga", 0.5432, 0.2298, 0.0079], ["In", 0.8145, 0.9445, 0.0121], ["Ga", 0.5356, 0.7122, 0.0167], ["In", 0.7527, 0.5446, 0.9966], ["Mg", 0.2906, 0.6567, 0.5894], ["O", 0.8087, 0.883, 0.7272], ["Hf", 0.2091, 0.5436, 0.6908], ["O", 0.7664, 0.9424, 0.6519], ["Mg", 0.4399, 0.4555, 0.5363], ["O", 0.2474, 0.2414, 0.5588], ["O", 0.1867, 0.9583, 0.539], ["Mg", 0.3426, 0.5781, 0.7908], ["Mg", 0.7491, 0.2739, 0.9393], ["N", 0.0143, 0.1393, 0.516], ["N", 0.1072, 0.6344, 0.4862], ["N", 0.7312, 0.4462, 0.939], ["Hf", 0.8162, 0.2357, 0.7444], ["Hf", 0.3422, 0.8973, 0.8916], ["O", 0.7956, 0.9977, 0.8332], ["O", 0.1841, 0.5456, 0.6276], ["O", 0.8894, 0.4761, 0.4982], ["Hf", 0.3583, 0.8931, 0.5452], ["Hf", 0.51, 0.7358, 0.6414], ["Mg", 0.6294, 0.0193, 0.5275], ["Hf", 0.5599, 0.1475, 0.7537], ["O", 0.2063, 0.9406, 0.9362], ["O", 0.8797, 0.3067, 0.5687], ["Mg", 0.8847, 0.1313, 0.563], ["Hf", 0.7232, 0.7173, 0.7401], ["Hf", 0.8785, 0.0353, 0.6901], ["N", 0.9642, 0.6712, 0.562], ["O", 0.3447, 0.6529, 0.6869], ["Hf", 0.3695, 0.5709, 0.8975], ["O", 0.517, 0.3101, 0.5545], ["N", 0.9819, 0.844, 0.8149], ["Hf", 0.9199, 0.5007, 0.5668], ["Hf", 0.6269, 0.952, 0.6956], ["O", 0.7151, 0.4885, 0.815], ["Hf", 0.9704, 0.2312, 0.8945], ["O", 0.1498, 0.2551, 0.8793], ["Mg", 0.9453, 0.3096, 0.6282], ["O", 0.4177, 0.5069, 0.9515], ["Hf", 0.1661, 0.8959, 0.6432], ["Mg", 0.9853, 0.8099, 0.7043], ["N", 0.4282, 0.7691, 0.5832], ["Hf", 0.8854, 0.4873, 0.9174], ["O", 0.2107, 0.8399, 0.8538], ["N", 0.7087, 0.1201, 0.7092], ["O", 0.7364, 0.6961, 0.5071], ["O", 0.3235, 0.0705, 0.8748], ["O", 0.0116, 0.5536, 0.8038], ["N", 0.5193, 0.3055, 0.7213], ["Mg", 0.8668, 0.9426, 0.7809], ["O", 0.2946, 0.5232, 0.8445], ["Mg", 0.6838, 0.9814, 0.6034], ["N", 0.9389, 0.3046, 0.9488], ["Mg", 0.0904, 0.4329, 0.7683], ["Hf", 0.0373, 0.6642, 0.6224], ["Mg", 0.1832, 0.1056, 0.9106], ["O", 0.5947, 0.0707, 0.8682], ["Hf", 0.0973, 0.7792, 0.5337], ["Mg", 0.6694, 0.5324, 0.6275], ["O", 0.4755, 0.916, 0.9325], ["O", 0.3062, 0.4104, 0.702], ["Hf", 0.5861, 0.7444, 0.5496], ["O", 0.404, 0.7126, 0.7631], ["Mg", 0.3189, 0.062, 0.7412], ["O", 0.0807, 0.4212, 0.5453], ["Mg", 0.8402, 0.751, 0.924], ["N", 0.3646, 0.4347, 0.4781], ["O", 0.9935, 0.8056, 0.8986], ["Hf", 0.0679, 0.1754, 0.7675], ["O", 0.9664, 0.8824, 0.5107], ["O", 0.5559, 0.5748, 0.5334], ["Mg", 0.0502, 0.6461, 0.7548], ["Hf", 0.409, 0.2162, 0.5853], ["O", 0.3555, 0.3586, 0.6164], ["O", 0.0088, 0.0594, 0.8984], ["O", 0.008, 0.1083, 0.6014], ["Hf", 0.4039, 0.0203, 0.6503], ["N", 0.3981, 0.1748, 0.7872], ["N", 0.6799, 0.7609, 0.8018], ["O", 0.1285, 0.716, 0.6817], ["O", 0.5479, 0.9309, 0.638], ["O", 0.1322, 0.1392, 0.9704], ["O", 0.0944, 0.6005, 0.8801], ["O", 0.9315, 0.1965, 0.6749], ["O", 0.626, 0.5776, 0.7446], ["Mg", 0.8424, 0.7926, 0.5384], ["Hf", 0.1091, 0.145, 0.6653], ["N", 0.6987, 0.7976, 0.8881], ["Mg", 0.5743, 0.7798, 0.929], ["Mg", 0.9314, 0.9415, 0.8635], ["Mg", 0.4574, 0.0623, 0.833], ["O", 0.9072, 0.6136, 0.9563], ["Hf", 0.3665, 0.3264, 0.7538], ["O", 0.6223, 0.5614, 0.4534], ["Hf", 0.6911, 0.2972, 0.5697], ["Mg", 0.7201, 0.153, 0.8402], ["N", 0.4758, 0.0409, 0.7082], ["N", 0.929, 0.0868, 0.752], ["N", 0.0387, 0.9724, 0.6774], ["Hf", 0.2018, 0.3956, 0.5936], ["Mg", 0.7704, 0.7649, 0.6459], ["O", 0.1393, 0.0754, 0.8101], ["Mg", 0.4907, 0.6299, 0.718], ["O", 0.6184, 0.0889, 0.4742], ["N", 0.3103, 0.8843, 0.6765], ["Mg", 0.2551, 0.1922, 0.8314], ["O", 0.5377, 0.597, 0.8837], ["N", 0.7099, 0.127, 0.5702], ["O", 0.2106, 0.5873, 0.7537], ["O", 0.8949, 0.6641, 0.7331], ["N", 0.1856, 0.1716, 0.7219], ["Hf", 0.2719, 0.7781, 0.7247], ["N", 0.8447, 0.6081, 0.8715], ["O", 0.4614, 0.8851, 0.8453], ["N", 0.5932, 0.7805, 0.7017], ["N", 0.9104, 0.8495, 0.9733], ["O", 0.9314, 0.7633, 0.6493], ["Hf", 0.8773, 0.5176, 0.6938], ["N", 0.939, 0.497, 0.6296], ["O", 0.9642, 0.3154, 0.7775], ["O", 0.7047, 0.8841, 0.5532], ["O", 0.6972, 0.3439, 0.5048], ["O", 0.3241, 0.7253, 0.9115], ["O", 0.5731, 0.9916, 0.7866], ["Mg", 0.4451, 0.4053, 0.6649], ["Hf", 0.6846, 0.6387, 0.8481], ["Mg", 0.5786, 0.5242, 0.9393], ["O", 0.1139, 0.8038, 0.7515], ["O", 0.9726, 0.3958, 0.8679], ["N", 0.2259, 0.0581, 0.6269], ["O", 0.4496, 0.4523, 0.7802], ["Hf", 0.1533, 0.4365, 0.8646], ["Hf", 0.7039, 0.5167, 0.5071], ["Mg", 0.1502, 0.729, 0.9144], ["Mg", 0.9798, 0.311, 0.5148], ["N", 0.646, 0.711, 0.6063], ["N", 0.6893, 0.2446, 0.7865], ["Mg", 0.62, 0.2385, 0.6705], ["O", 0.2663, 0.77, 0.5124], ["N", 0.4939, 0.9003, 0.507], ["O", 0.4817, 0.1797, 0.6387], ["O", 0.3009, 0.9136, 0.7685], ["Mg", 0.4619, 0.8561, 0.7834], ["O", 0.1354, 0.6712, 0.9723], ["Hf", 0.982, 0.6868, 0.8467], ["O", 0.8054, 0.2221, 0.8842], ["N", 0.6243, 0.6653, 0.9741], ["Mg", 0.5541, 0.0599, 0.9251], ["O", 0.4092, 0.043, 0.5755], ["Mg", 0.8806, 0.4434, 0.8161], ["Mg", 0.2106, 0.5069, 0.5069], ["O", 0.6629, 0.3523, 0.6279], ["O", 0.2281, 0.4636, 0.9186], ["O", 0.2962, 0.516, 0.5575], ["O", 0.6142, 0.1809, 0.9612], ["Mg", 0.0308, 0.9345, 0.9394], ["Hf", 0.6322, 0.4172, 0.7631], ["Hf", 0.1446, 0.9023, 0.8035], ["N", 0.1575, 0.7746, 0.5939], ["N", 0.7798, 0.3973, 0.7232], ["Hf", 0.6522, 0.9034, 0.8418], ["O", 0.7541, 0.6158, 0.6744], ["O", 0.5163, 0.5605, 0.6554], ["O", 0.1978, 0.3385, 0.8008], ["Hf", 0.1417, 0.1032, 0.5647], ["O", 0.048, 0.4976, 0.7135], ["O", 0.1127, 0.2986, 0.6328], ["O", 0.7463, 0.4946, 0.5679]]}, "definitions": "The barrier for holes is the channel's valence edge less the insulator's, and that for electrons is the insulator's conduction edge less the channel's. By our own rule, the glass's valence edge passes over one filled level for every 20 anions, which in oxides usually puts it 0.2 to 0.7 eV under the highest, and with nitrogen can put it further. Its conduction edge passes over up to as many empty levels that are spread over fewer than ten atoms.", "run_times": ["r²SCAN and HSE06 on the channel's crystal in our DFT code (8 atoms): 279 s on 16 vCPUs (AMD EPYC).", "melt, quench and vibrations of the glass with PET-MAD, 6 runs (115 atoms): 2,309 to 3,335 s each on 4 vCPUs (AMD EPYC).", "r²SCAN relaxation of the glass in our DFT code, 6 runs (115 atoms): 183 to 632 s each on 16 vCPUs (AMD EPYC, Intel Xeon).", "levels of the glass in our DFT code, once with HSE06 and twice with dielectric-dependent PBE0, 6 runs (115 atoms): 439 to 1,338 s each on 16 vCPUs (AMD EPYC, Intel Xeon).", "melt and quench of the insulator on the channel with PET-MAD, 10 runs (255 atoms): 641 to 2,987 s each on 16 vCPUs (AMD EPYC, Intel Xeon).", "r²SCAN relaxation of the stack in our DFT code, 10 runs (255 atoms): 473 to 899 s each on 16 vCPUs (AMD EPYC, Intel Xeon)."]}